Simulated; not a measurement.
{"formula": "Tl3La3US8", "space_group": "R-3m", "property": "magnetic ground state among collinear orders", "method": {"name": "r²SCAN+rVV10", "program": "dft", "known_error": "On compounds of Ce, Yb and the actinides in our tests, it told rightly whether a magnet has a net moment or is an antiferromagnet in 29 of 41, and gave moments to 30 of 43 that have no magnetic order. Its competing phases and elements may have used any of our builds. Put on one zero, their energies agreed within 0.13 meV per atom in nine of ten, but about one magnetic run in fifty ended in another state."}, "notes": ["The moments are spins alone, and a site's is that within a sphere whose radius is about 0.4 of its atom's shortest bond.", "The values with spin–orbit coupling rest on a further run, with no atom moved and the spins started along c. All the others leave it out. A small change in an actinide's spin doesn't show that the coupling matters little.", "A partly filled 5f shell has several states in r²SCAN, and a calculation can end in one that is up to 0.1 eV per atom above the lowest, with another gap and another ranking of the magnetic orders.", "The moments on uranium are the spins alone, without the orbital moment, which opposes the spin and is usually as large or larger. The real moments on uranium, and their order, may be quite different, or they may vanish.", "The fillings of the 5f orbitals in these states weren't compared, so some of the difference between them may not be a coupling of the spins.", "r²SCAN puts the filled 5f levels of uranium too high and the empty ones too low, so the real gap may be much wider than r²SCAN's.", "With spin–orbit coupling a gap in r²SCAN+rVV10 is usually too narrow, so it needn't be nearer the real one than the gap without."], "caution": "Some of these results are doubtful; see the notes after them.", "structure": {"cell": {"a": 8.436, "c": 22.074}, "sites": [["Tl", "9d", 0.5, 0, 0.5], ["La", "9e", 0.5, 0, 0], ["U", "3a", 0, 0, 0], ["S", "6c", 0, 0, 0.2641], ["S", "18h", 0.1576, 0.8424, 0.0663]], "relaxed_in": "r²SCAN+rVV10", "starting_structure": "a calculated one from the Alexandria database"}, "values": {"magnetic_order": "antiferromagnetic", "kind_of_order_is_decided_in_this_method": true, "net_moment_μB_per_formula_unit": 0.0, "site_moments_μB": {"U": [1.9, -1.9]}, "with_spin_orbit": {"sizes_of_spin_moments_μB": {"U": 1.76}}, "without_it_on_the_same_k_points": {"sizes_of_spin_moments_μB": {"U": 1.9}}, "list_of_orders_from_another_structure_or_filling": [{"order": "the ground state's order (spins opposed in half of the U–U pairs at 8.42 Å and none at 8.81 Å)", "energy_meV_per_magnetic_atom": -68}, {"order": "spins opposed in none of the U–U pairs at 8.42 Å and all at 8.81 Å", "energy_meV_per_magnetic_atom": -0.1}, {"order": "parallel spins", "energy_meV_per_magnetic_atom": 0}, {"order": "spins opposed in all of the U–U pairs at 8.42 Å and none at 8.81 Å", "energy_meV_per_magnetic_atom": 4.6}]}, "ground_state": {"method": "r²SCAN+rVV10", "program": "dft", "energy_above_hull_meV_per_atom": 65}, "notes_on_the_results": {"notes": ["By their coarse meshes of k-points, the list's energies can be several meV off.", "The runs in the list of orders had another structure, spin state or filling of the orbitals than the ground state, so their energies don't measure the coupling of its spins.", "Spins are opposed in 2/3 of the U–U pairs at 8.44 Å and in 1/3 at 8.82 Å. The spins form alternating (101) layers, 6.9 Å apart. With its spins parallel, the net moment is 2.00 μB per formula unit, which counts the spin outside the spheres too.", "This is the lowest state found from 12 collinear starts. The list's distances and energies, per U, are from rougher runs with fewer k-points, on one structure close to the final one. With the two compared states relaxed and with the full k-points, this state lies 70 meV per U below parallel spins. The list leaves out further states, from +60 up.", "Parallel spins gain 71 meV per U on leaving the crystal's symmetry, under which the electrons share a degenerate level's orbitals equally. That comes from filling some of those orbitals rather than others, together with the distortion, and mostly from the filling if the atoms hardly move. The comparison of the orders allows for it.", "Spin–orbit coupling, which the search of orders leaves out, splits an f shell's levels by itself, so the real crystal may gain nothing by distorting.", "A distortion to a lower symmetry strains the crystal by up to 0.2%, which is averaged out in the structure that is given.", "The ground state's band edges weren't searched for again with spin–orbit coupling, so its gap with that may be too wide."]}}